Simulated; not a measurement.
{"formula": "HfFe6Ge6", "space_group": "P6/mmm", "property": "orbital make-up of the electronic states", "method": {"name": "r²SCAN, with Löwdin's projections of the states", "program": "our DFT code", "known_error": "In our tests on 61 crystals, our DFT code and VASP agreed within 0.05 eV on a centre and 1 point on a share nine times in ten, but another choice of orbitals often changes a share by 10 to 60% of itself, and typically moves a centre by 0.1 eV, or by 0.3 for an early metal's d and 0.7 for a metal's p."}, "notes": ["Our DFT code projects the states on free atoms' orbitals, made orthogonal by Löwdin's method, and our own script averages over energy, so counts and shares are approximate.", "A shell's centre is the mean energy of the middle 80% of its filled states, over all its element's atoms, and its marks are the means around their 10% and 90% points. Its count includes its share of the bonds, so a formally empty shell has one too.", "Energies are from the Fermi level, and states are counted down to −12 eV, or −17 for Hf 5d, Ge 4s and Ge 4p. A shell may have gaps between its marks, so its centre is a mean and needn't be a level. Weight in a distant band can pull a mark far out, and the centre too.", "Densities of states are of both spins, and are converged to about 5%, except beside narrow peaks and in dips. Those at the Fermi level are averaged over about 0.1 eV, so beside a steep edge they take in its tail.", "The rest of the states lies in shells that aren't named, such as most elements' outer s, or in no orbital, as between the atoms. Most metals' empty p shells aren't projected on, so their neighbours' counts and shares take in part of that weight.", "These states are calculated without spin–orbit coupling, which would split Hf 5d.", "The remaining notes are on the crystal's structure and ground state.", "r²SCAN can give a metal moments that are too large, or that the real one lacks, and can choose the wrong order."], "structure": {"cell": {"a": 5.058, "c": 8.106}, "sites": [["Hf", "1a", 0, 0, 0], ["Fe", "6i", 0.5, 0, 0.2499], ["Ge", "2c", "1/3", "2/3", 0], ["Ge", "2d", "1/3", "2/3", 0.5], ["Ge", "2e", 0, 0, 0.3379]], "relaxed_in": "r²SCAN", "starting_structure": "a measured one from the Crystallography Open Database"}, "values": {"filled_shells": {"Hf 5d": {"electrons_per_atom": 3.4, "centre_eV": -2.88, "lower_mark_eV": -8.3, "upper_mark_eV": -0.3}, "Fe 3d": {"electrons_per_atom": 6.8, "centre_eV": -2.93, "lower_mark_eV": -5.1, "upper_mark_eV": -1.0}, "Ge 4s": {"electrons_per_atom": 1.4, "centre_eV": -9.38, "lower_mark_eV": -12.1, "upper_mark_eV": -4.2}, "Ge 4p": {"electrons_per_atom": 3.0, "centre_eV": -4.2, "lower_mark_eV": -8.4, "upper_mark_eV": -1.3}}, "states_at_the_fermi_level_per_eV_per_atom": 0.22, "mean_states_per_eV_per_atom_in_ranges_from_the_fermi_level": {"−1.5 to 0 eV": 0.55, "−0.3 to 0 eV": 0.45, "0 to 0.3 eV": 0.18, "0 to 1.5 eV": 0.71}, "shares_at_the_fermi_level_percent": {"Fe 3d": 53, "Hf 5d": 20, "Ge 4p": 20, "Ge 4s": 3, "the rest": 5}, "states_at_the_fermi_level_per_eV_per_atom_of_its_element": {"Hf 5d": 0.59, "Fe 3d": 0.26, "Ge 4s": 0.014, "Ge 4p": 0.095}}, "ground_state": {"method": "r²SCAN", "program": "our DFT code", "energy_above_hull_meV_per_atom": 0, "magnetic_order": "antiferromagnetic"}, "notes_on_the_results": {"notes": ["Within 1.5 eV of the Fermi level the density of states, per eV and atom and averaged over about 0.1 eV, is highest (1.21) at +1.20 eV. Within 1.5 eV of the Fermi level it is lowest (0.16) at +0.10 eV."]}, "run_times": {"this_property": ["Our DFT code, r²SCAN single point with density of states (13 atoms, 320 k-points, 1,800-point k-mesh for the density of states, spin-polarised): 68 s on 16 vCPUs (AMD EPYC)."]}}